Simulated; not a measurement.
{"title": "Hf dissolved in NiAl", "series": ["Guests in NiAl, on the Al site", "Guests in NiAl, on the Ni site", "Hf in intermetallic compounds, on a host atom's site"], "method": "Plane-wave PAW DFT in our DFT code, in a neutral periodic cell of the ideal crystal, of fixed size, at 0 K, with no zero-point energy or spin–orbit coupling. The learned potential PET-OMat-S 1.0 proposed starting structures, and gives none of the values. r²SCAN relaxed them with quicker settings: a 2×2×2 k-mesh, a smearing of 0.2 eV, coarser grids, larger cores for a host's late metals, and plane waves that fade out around 390 eV. r²SCAN's energies are single points at those structures, on a 6×6×6 mesh (interpolated from a coarser one) with that cutoff at 510 eV and a search for lower electronic and magnetic states, and are extrapolated from a smearing of 0.1 eV to none. PBEsol, RPBE and optB86b-vdW gave single points on the coarse mesh, with spin only where r²SCAN has moments and with those structures stretched to each one's own lattice, and take r²SCAN's correction for the mesh.", "definitions": "A solution energy is that of putting one guest atom in the crystal, and is positive where that costs energy. The guest comes from hexagonal close-packed Hf. A removed host atom goes to a reservoir at either of two limits. Each is where the host meets that pure element (face-centred cubic Ni; face-centred cubic Al) or, if that comes first, where the other element's vacancies cost nothing. Each method has its own limits, which are named as in r²SCAN. These are outer bounds, which ignore antisites, the host's other compounds and any that the guest would form. A relaxation volume is by how much the defect would swell a free crystal, from the cell's pressure. The strain energy is roughly what that swelling would take off the solution energy, and hasn't been taken off. A route's highest saddle includes the making of any vacancy, and so is its activation energy in equilibrium, along its easiest direction. Routes and sites that aren't listed aren't compared, and may be lower.", "known_errors": "These solution energies haven't been checked against measurements. In compounds, activation energies were on average 51% off the measured ones, and 9 of 10 were too high. That misses our mark for the values. In tests, a final mesh 1.6 times as dense moved 9 solution energies by 0.03 eV on average (0.9% of their size, and 0.06 eV at most). Cells of twice the size moved 15 solution energies by 0.05 eV on average (1.4% of their size, and 0.19 eV at most). VASP in our DFT code's place moved 9 solution energies by 0.01 eV on average (0.3% of their size, and 0.03 eV at most).", "doubts": ["Some of these results are doubtful; see the notes after them."], "host": {"name": "NiAl", "structure": "CsCl type", "space_group": "Pm-3m (221)", "r²SCAN lattice constants, Å": [2.864, 2.864, 2.864], "r²SCAN bulk modulus, GPa": 176, "supercell": "108 sites, at least 12.15 Å from their images", "formation energy, eV per atom": {"r²SCAN": -0.67, "PBEsol": -0.67, "RPBE": -0.64, "optB86b-vdW": -0.66}, "r²SCAN mean Bader charges, e": {"Ni": -1.94, "Al": 1.94}, "r²SCAN chemical potentials, in eV from the pure elements'": {"Ni-rich": {"Ni": 0.0, "Al": -1.35}, "Al-rich (where Ni vacancies cost nothing)": {"Ni": -1.06, "Al": -0.29}}}, "sites": {"on the Ni site": {"solution energy, eV": {"against pure Ni": {"r²SCAN": 2.92, "PBEsol": 2.83, "RPBE": 2.58, "optB86b-vdW": 2.73}, "Ni-rich": {"r²SCAN": 2.92, "PBEsol": 2.83, "RPBE": 2.58, "optB86b-vdW": 2.73}, "Al-rich (where Ni vacancies cost nothing)": {"r²SCAN": 1.87, "PBEsol": 1.71, "RPBE": 1.54, "optB86b-vdW": 1.67}}, "agreement": "r²SCAN, PBEsol, RPBE and optB86b-vdW put its value against pure Ni from 2.58 to 2.92 eV, a spread of 12% of r²SCAN's value.", "in r²SCAN": {"guest's nearest atoms' distances, Å": {"Al": [2.68, 2.68, 2.68, 2.68, 2.68, 2.68, 2.68, 2.68], "Ni": [2.79, 2.79, 2.8, 2.8, 2.8, 2.8]}, "guest's Bader charge, e": 0.89, "guest's Bader volume, Å³": 14.3, "guest's moment, μB": 0.0, "relaxation volume, Å³": 16.3, "those distances in the perfect crystal, Å": {"Al": [2.48, 2.48, 2.48, 2.48, 2.48, 2.48, 2.48, 2.48], "Ni": [2.86, 2.86, 2.86, 2.86, 2.86, 2.86]}, "guest's distance from the site, Å": 0.0, "largest move of a host atom, Å": 0.2, "strain energy of the fixed cell, eV": 0.12, "atoms around the guest (x y z from it, Å)": "Al -1.55 -1.55 -1.55; Al 1.55 -1.55 -1.55; Al -1.55 -1.55 1.55; Al 1.55 -1.55 1.55; Al 1.55 1.55 1.55; Al -1.55 1.55 -1.55; Al -1.55 1.55 1.55; Al 1.55 1.55 -1.55; Ni -2.79 0.00 0.00; Ni 2.79 0.00 0.00; Ni 0.00 -2.80 0.00; Ni 0.00 2.80 0.00; Ni 0.00 0.00 -2.80; Ni 0.00 0.00 2.80"}}, "on the Al site": {"solution energy, eV": {"against pure Al": {"r²SCAN": 0.92, "PBEsol": 0.81, "RPBE": 0.77, "optB86b-vdW": 0.77}, "Ni-rich": {"r²SCAN": -0.43, "PBEsol": -0.53, "RPBE": -0.51, "optB86b-vdW": -0.55}, "Al-rich (where Ni vacancies cost nothing)": {"r²SCAN": 0.63, "PBEsol": 0.59, "RPBE": 0.53, "optB86b-vdW": 0.52}}, "agreement": "r²SCAN, PBEsol, RPBE and optB86b-vdW put its value against pure Al from 0.77 to 0.92 eV, a spread of 16% of r²SCAN's value.", "in r²SCAN": {"guest's nearest atoms' distances, Å": {"Ni": [2.55, 2.55, 2.55, 2.55, 2.55, 2.55, 2.55, 2.55], "Al": [2.91, 2.91, 2.91, 2.91, 2.91, 2.91]}, "guest's Bader charge, e": 1.49, "guest's Bader volume, Å³": 12.0, "guest's moment, μB": 0.0, "relaxation volume, Å³": 9.5, "those distances in the perfect crystal, Å": {"Ni": [2.48, 2.48, 2.48, 2.48, 2.48, 2.48, 2.48, 2.48], "Al": [2.86, 2.86, 2.86, 2.86, 2.86, 2.86]}, "guest's distance from the site, Å": 0.0, "largest move of a host atom, Å": 0.07, "strain energy of the fixed cell, eV": 0.04, "atoms around the guest (x y z from it, Å)": "Ni 1.47 1.47 1.47; Ni -1.47 -1.47 -1.47; Ni 1.47 -1.47 1.47; Ni -1.47 1.47 1.47; Ni 1.47 -1.47 -1.47; Ni -1.47 -1.47 1.47; Ni 1.47 1.47 -1.47; Ni -1.47 1.47 -1.47; Al 0.00 0.00 -2.91; Al 0.00 0.00 2.91; Al 0.00 -2.91 0.00; Al 0.00 2.91 0.00; Al -2.91 0.00 0.00; Al 2.91 0.00 0.00"}}}, "compared": {"Ni-rich": {"lowest of these sites": {"r²SCAN": "Al site", "PBEsol": "Al site", "RPBE": "Al site", "optB86b-vdW": "Al site"}, "each route's highest saddle over the guest on its lowest site, eV": {"by Ni vacancies": {"r²SCAN": 6.75, "PBEsol": 6.74, "RPBE": 6.22, "optB86b-vdW": 6.5}, "by Al vacancies": {"r²SCAN": 2.74, "PBEsol": 2.59, "RPBE": 2.28, "optB86b-vdW": 2.35}}, "lowest of these routes": {"r²SCAN": "by Al vacancies", "PBEsol": "by Al vacancies", "RPBE": "by Al vacancies", "optB86b-vdW": "by Al vacancies"}}, "Al-rich (where Ni vacancies cost nothing)": {"lowest of these sites": {"r²SCAN": "Al site", "PBEsol": "Al site", "RPBE": "Al site", "optB86b-vdW": "Al site"}, "each route's highest saddle over the guest on its lowest site, eV": {"by Ni vacancies": {"r²SCAN": 3.58, "PBEsol": 3.38, "RPBE": 3.1, "optB86b-vdW": 3.31}, "by Al vacancies": {"r²SCAN": 3.8, "PBEsol": 3.71, "RPBE": 3.32, "optB86b-vdW": 3.41}}, "lowest of these routes": {"r²SCAN": "by Ni vacancies", "PBEsol": "by Ni vacancies", "RPBE": "by Ni vacancies", "optB86b-vdW": "by Ni vacancies"}}}, "notes_on_the_results": {"doubts": ["The route by Ni vacancies has doubts, which its own record lists.", "The route by Al vacancies has doubts, which its own record lists."]}, "run_times": ["r²SCAN relaxation of the perfect supercell, in our DFT code (108 atoms): 32 s on 16 vCPUs (AMD EPYC).", "r²SCAN single points at the full cutoff, on the fine mesh with a search for lower electronic states, and on the coarse mesh, in our DFT code, 3 runs (108 atoms): 1,017 to 3,464 s each on 16 vCPUs (AMD EPYC, Intel Xeon).", "single points in PBEsol, RPBE, optB86b-vdW, in our DFT code, 3 runs (108 atoms): 93 to 147 s each on 8 vCPUs (AMD EPYC, Intel Xeon).", "relaxations of a reference crystal or molecule in each functional, in our DFT code, 8 runs (1 to 2 atoms): 6 to 23 s each on 8 vCPUs (AMD EPYC, Intel Xeon).", "a search for single sites' forms with the learned potential PET-OMat-S 1.0, which only proposes structures, 2 runs (108 atoms): 60 to 64 s each on 4 vCPUs (AMD EPYC).", "r²SCAN relaxations of one site, in our DFT code, 2 runs (108 atoms): 29 to 53 s each on 8 vCPUs (AMD EPYC)."]}